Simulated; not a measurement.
{"formula": "Rb2MgZnCl6", "space_group": "R-3m", "property": "electric field gradients and quadrupole couplings", "method": {"name": "r²SCAN+rVV10", "program": "dft", "known_error": "In our tests on 74 crystals, 83 quadrupole couplings of various elements lay typically 10% from the measured ones, and within 25% four times in five, though small ones can be far off."}, "notes": ["The gradients are for atoms at rest. Vzz is the tensor's principal value of largest size. A coupling is the size of eQVzz/h, for the isotope's tabulated quadrupole moment Q (Stone, IAEA, INDC(NDS)-0833, 2021). A site's number counts its element's sites in the structure's order.", "The remaining notes are on the crystal's structure and ground state.", "The gap of a halide in r²SCAN+rVV10 is typically 25 to 35% too narrow, by our tests."], "caution": "Some of these results are doubtful; see the notes after them.", "values": {"sites": {"Rb1": {"Vzz_1e21_V_per_m2": 1.28, "asymmetry": 0.0, "isotope": "87Rb", "quadrupole_coupling_size_MHz": 4.13, "highest_NQR_line_MHz": 2.07}, "Rb2": {"Vzz_1e21_V_per_m2": 0.47, "asymmetry": 0.0, "isotope": "87Rb", "quadrupole_coupling_size_MHz": 1.51, "highest_NQR_line_MHz": 0.757}, "Mg1": {"Vzz_1e21_V_per_m2": 0.005, "asymmetry": 0.0, "isotope": "25Mg", "quadrupole_coupling_size_MHz": 0.026, "highest_NQR_line_MHz": 0.008}, "Mg2": {"Vzz_1e21_V_per_m2": -0.157, "asymmetry": 0.0, "isotope": "25Mg", "quadrupole_coupling_size_MHz": 0.756, "highest_NQR_line_MHz": 0.227}, "Zn": {"Vzz_1e21_V_per_m2": -0.086, "asymmetry": 0.0, "isotope": "67Zn", "quadrupole_coupling_size_MHz": 0.254, "highest_NQR_line_MHz": 0.076}, "Cl1": {"Vzz_1e21_V_per_m2": -5.86, "asymmetry": 0.82, "Vzz_axis": "at right angles to c", "isotope": "35Cl", "quadrupole_coupling_size_MHz": 11.6, "highest_NQR_line_MHz": 6.4}, "Cl2": {"Vzz_1e21_V_per_m2": 10.9, "asymmetry": 0.01, "Vzz_axis": "along its bonds to Mg and Zn", "isotope": "35Cl", "quadrupole_coupling_size_MHz": 21.5, "highest_NQR_line_MHz": 10.7}}}, "structure": {"cell": {"a": 6.994, "c": 35.041}, "sites": [["Rb", "6c", 0, 0, 0.1249], ["Rb", "6c", 0, 0, 0.2908], ["Mg", "3a", 0, 0, 0], ["Mg", "3b", 0, 0, 0.5], ["Zn", "6c", 0, 0, 0.4132], ["Cl", "18h", 0.1612, 0.8388, 0.4566], ["Cl", "18h", 0.1661, 0.8339, 0.6257]], "relaxed_in": "r²SCAN+rVV10", "starting_structure": "a calculated one from the Alexandria database"}, "ground_state": {"method": "r²SCAN+rVV10", "program": "dft", "energy_above_hull_meV_per_atom": 11, "magnetic_order": "none"}, "notes_on_the_results": {"notes": ["By Löwdin's projections, Cl1's p orbital along the axis of Vzz holds 1.96 electrons, and the two across it 1.88 each on average; Cl2's p orbital along the axis of Vzz holds 1.84 electrons, and the two across it 1.96 each on average. These counts move charge from anions to cations, so they compare only between sites with like neighbours, and to about 0.03 electron. In our tests an imbalance of under 0.2 electron followed the gradient poorly.", "Where the asymmetry is near 1, Vzz's sign and axis say little."]}, "run_times": {"this_property": ["r²SCAN+rVV10 single point with electric field gradients (20 atoms, 108 k-points): 15 s on 16 vCPUs (Intel Xeon).", "r²SCAN+rVV10 single point (20 atoms, 108 k-points): 17 s on 16 vCPUs (Intel Xeon).", "Together these used 8.5 vCPU-minutes."]}}